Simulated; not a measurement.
{"material": "ScRh₃ on GaAs(001)", "family": "metallic compounds on III–V and II–VI semiconductors", "design": {"semiconductor": "GaAs", "face": "(001)", "contact": "ScRh3"}, "name": "ScRh₃ on GaAs(001)", "semiconductor": "GaAs", "semiconductor_face": "(001)", "contact": "ScRh3", "contact_structure": "relaxed from COD 2310176", "contact_space_group": "Pm-3m", "spin": "none, so any magnetic order is left out", "terminating_element": null, "segregated_element": null, "method": "Periodic cells of alternating semiconductor and contact, each with two interfaces and its own orientation of the contact, which takes the strain. The learned potential PET-MAD chose each cell's endings and arrangement. Our DFT code then relaxed all but the semiconductor's middle in r²SCAN (PAW, 480 eV). A barrier joins r²SCAN's Fermi level to the bulk's HSE06 band edges through the electrostatic potential in that middle, with spin–orbit coupling in the valence edge. It and the interface energy are means of the cell's two interfaces. The interface energy is against the bulk semiconductor and the strained contact, whose strain energy is the learned potential's, at the chemical potentials given, which are in the middle of any range that is left free, and against the pure element for any added atoms. That with no reservoir has each cell at the potentials that favour it least, of those that the two crystals allow. A relaxation has settled once its forces are under 0.12 eV/Å and the next step promises under 0.03 eV, or once they are under 0.35 eV/Å and two steps have gained under 0.03 eV.", "check_against_measurements": {"summary": "This method failed its comparison with measurements on such contacts. Against 47 published barriers of cleanly laid contacts on III–V crystals, nearly all pure metals and two on an antimony-covered face, it was 0.30 eV off (root mean square), and 0.19 eV too low on average. The difference between two contacts on one crystal was 0.22 eV off, which is worse than the 0.17 eV of predicting none, though the difference between two semiconductors under one metal did beat that. These compounds, the ordered alloys and interface energies are unchecked. So these values are this method's, and aren't known to be a real contact's.", "properties": {}}, "notes": ["arsenic's chemical potential is against its layers as r²SCAN relaxed them, which lie much further apart than in grey arsenic", "every interface is clean and at 0 K; the search lets the outer 3 to 4 Å of each crystal mix, which for a reactive metal can take up most or all of the contact, as that may be only 11 Å thick", "the search is short and can miss the lowest arrangement, and the barriers have no image lowering or band bending", "the k-mesh is shifted to leave out the zone's centre, so states at a band's very edge aren't sampled; a negative barrier means that the Fermi level lies in the band, and its size is rough", "VASP supplied the band edges' small steps from the k-mesh to the true extrema, and the spin–orbit shift"], "caution": "Some of these results are doubtful; see the notes after them.", "electron_barrier_eV": 0.54, "hole_barrier_eV": 0.68, "hse06_band_gap_eV": 1.23, "interface_energy_J_per_m2": -0.08, "interface_energy_with_no_reservoir_J_per_m2": 0.7, "values_are": "means over the cells", "cells_without_a_result": 0, "barrier_standard_error_eV": 0.08, "barrier_standard_error_is": "from the 0.14 eV by which such a contact's cells usually scatter", "chemical_potentials_against_the_elements_eV": {"Ga": -0.45, "As": -0.45, "Sc": -1.31, "Rh": -0.44}, "cells": [{"contact_face": "(100)", "contact_strains_percent": [2.9, 2.9], "area_angstrom2": 64.3, "formula": "As36Ga32Rh35Sc17", "electron_barrier_eV": 0.53, "hole_barrier_eV": 0.7, "interface_energy_J_per_m2": -0.18, "rough_electron_barriers_at_the_semiconductors_upper_and_lower_faces_from_the_field_in_its_middle_eV": [0.65, 0.4], "depth_of_the_deepest_atom_whose_bonding_differs_from_the_bulks_angstrom": 4.4, "k_mesh": [4, 4, 1], "largest_force_eV_per_angstrom": 0.066, "relaxation_settled": true, "thickest_mixed_layer_angstrom": 4.0, "contact_atoms": 52, "contact_atoms_over_3.6_angstrom_from_the_semiconductors": 18, "structure_from_the_learned_potential": {"lattice_angstrom": [[8.019, 0.0, 0.0], [0.0, 8.019, 0.0], [1.583, -2.916, 36.082]], "species": ["Rh", "Rh", "Rh", "Rh", "Rh", "Rh", "Rh", "Rh", "As", "As", "As", "Sc", "Sc", "Sc", "Sc", "Rh", "As", "Ga", "Ga", "Ga", "Ga", "Sc", "As", "As", "As", "As", "Ga", "Ga", "Ga", "Ga", "As", "As", "As", "As", "Ga", "Ga", "Ga", "Ga", "As", "As", "As", "As", "Ga", "Ga", "Ga", "Ga", "As", "As", "As", "As", "Ga", "Ga", "Ga", "Ga", "As", "As", "As", "As", "Ga", "Ga", "Ga", "Ga", "As", "As", "As", "As", "Ga", "Ga", "Ga", "Ga", "As", "As", "As", "As", "Ga", "Ga", "Ga", "Ga", "Rh", "As", "Sc", "Sc", "Sc", "Sc", "Rh", "As", "As", "As", "Rh", "Rh", "Rh", "Rh", "Rh", "Rh", "Rh", "Rh", "Sc", "Sc", "Sc", "Sc", "Rh", "Rh", "Rh", "Rh", "Rh", "Rh", "Rh", "Rh", "Rh", "Rh", "Rh", "Rh", "Sc", "Sc", "Sc", "Sc", "Rh", "Rh", "Rh", "Rh"], "cartesian_positions_angstrom": [[6.432, 1.368, -14.473], [6.416, 5.344, -14.47], [0.478, 7.328, -14.46], [4.369, 7.344, -14.44], [4.433, 3.35, -14.442], [2.42, 5.377, -14.431], [0.41, 3.338, -14.424], [2.43, 1.277, -14.406], [6.438, 7.38, -13.086], [2.412, 3.346, -12.999], [6.436, 3.358, -12.954], [0.486, 1.205, -12.569], [4.399, 1.304, -12.541], [0.38, 5.425, -12.537], [4.381, 5.378, -12.528], [2.403, 7.271, -12.481], [4.068, 7.359, -10.658], [6.622, 1.981, -10.333], [1.62, 6.441, -10.164], [6.509, 6.143, -10.136], [1.361, 2.069, -10.058], [4.085, 1.695, -9.187], [1.987, 4.163, -8.783], [6.041, 3.996, -8.752], [6.141, 0.011, -8.452], [1.895, 0.098, -8.376], [0.0, 4.029, -7.225], [4.005, 4.005, -7.249], [4.04, 7.863, -7.019], [7.995, 0.082, -6.893], [4.011, 5.891, -5.67], [4.013, 1.98, -5.746], [8.018, 5.991, -5.681], [8.021, 2.125, -5.642], [6.015, 2.005, -4.253], [6.015, 6.015, -4.253], [2.005, 2.005, -4.253], [2.005, 6.015, -4.253], [6.015, 4.01, -2.835], [6.015, 0.0, -2.835], [2.005, 4.01, -2.835], [2.005, 0.0, -2.835], [0.0, 0.0, -1.418], [0.0, 4.01, -1.418], [4.01, 0.0, -1.418], [4.01, 4.01, -1.418], [0.0, 2.005, 0.0], [0.0, 6.015, 0.0], [4.01, 2.005, 0.0], [4.01, 6.015, 0.0], [2.005, 6.015, 1.418], [2.005, 2.005, 1.418], [6.015, 6.015, 1.418], [6.015, 2.005, 1.418], [2.005, 0.0, 2.835], [2.005, 4.01, 2.835], [6.015, 0.0, 2.835], [6.015, 4.01, 2.835], [4.01, 4.01, 4.253], [4.01, 0.0, 4.253], [8.019, 4.01, 4.253], [8.019, 0.0, 4.253], [4.01, 6.01, 5.719], [4.004, 2.006, 5.602], [8.02, 5.998, 5.721], [8.017, 2.018, 5.689], [5.956, 1.999, 7.036], [2.055, 1.999, 7.039], [6.032, 6.068, 7.15], [1.988, 6.066, 7.152], [5.906, 0.088, 8.588], [2.108, 0.086, 8.591], [5.914, 3.94, 8.634], [2.099, 3.936, 8.638], [4.005, 2.514, 9.654], [4.02, 5.667, 9.829], [8.014, 0.558, 9.8], [-0.004, 3.343, 9.907], [4.004, 0.111, 10.18], [8.014, 5.942, 10.31], [1.91, 2.489, 12.043], [6.1, 2.494, 12.043], [2.009, 6.464, 12.059], [6.005, 6.464, 12.069], [-0.005, 4.45, 12.181], [4.004, 4.428, 12.511], [4.005, 0.411, 12.58], [-0.004, 0.429, 12.625], [4.005, 2.433, 13.965], [1.978, 4.434, 13.961], [6.032, 4.433, 13.964], [-0.004, 2.466, 13.991], [2.009, 0.438, 14.008], [6.001, 0.44, 14.01], [-0.004, 6.411, 14.015], [4.004, 6.426, 14.034], [6.021, 6.438, 15.94], [6.008, 2.445, 15.933], [1.989, 6.434, 15.94], [2.001, 2.448, 15.933], [-0.004, 0.432, 15.941], [-0.004, 4.44, 15.921], [4.005, 0.435, 15.933], [4.004, 4.424, 15.916], [-0.004, 6.44, 17.826], [-0.004, 2.436, 17.817], [4.005, 6.446, 17.807], [4.004, 2.422, 17.816], [6.006, 0.432, 17.816], [6.015, 4.44, 17.813], [2.006, 0.432, 17.814], [1.995, 4.439, 17.822], [5.997, 6.449, 19.695], [5.998, 2.435, 19.694], [2.017, 6.454, 19.697], [2.008, 2.426, 19.695], [-0.001, 0.436, 19.696], [-0.011, 4.448, 19.726], [4.006, 0.427, 19.744], [4.013, 4.442, 19.686]]}, "structure_relaxed_in_r2scan": {"lattice_angstrom": [[8.019, 0.0, 0.0], [0.0, 8.019, 0.0], [1.586, -2.953, 36.139]], "species": ["Rh", "Rh", "Rh", "Rh", "Rh", "Rh", "Rh", "Rh", "As", "As", "As", "Sc", "Sc", "Sc", "Sc", "Rh", "As", "Ga", "Ga", "Ga", "Ga", "Sc", "As", "As", "As", "As", "Ga", "Ga", "Ga", "Ga", "As", "As", "As", "As", "Ga", "Ga", "Ga", "Ga", "As", "As", "As", "As", "Ga", "Ga", "Ga", "Ga", "As", "As", "As", "As", "Ga", "Ga", "Ga", "Ga", "As", "As", "As", "As", "Ga", "Ga", "Ga", "Ga", "As", "As", "As", "As", "Ga", "Ga", "Ga", "Ga", "As", "As", "As", "As", "Ga", "Ga", "Ga", "Ga", "Rh", "As", "Sc", "Sc", "Sc", "Sc", "Rh", "As", "As", "As", "Rh", "Rh", "Rh", "Rh", "Rh", "Rh", "Rh", "Rh", "Sc", "Sc", "Sc", "Sc", "Rh", "Rh", "Rh", "Rh", "Rh", "Rh", "Rh", "Rh", "Rh", "Rh", "Rh", "Rh", "Sc", "Sc", "Sc", "Sc", "Rh", "Rh", "Rh", "Rh"], "cartesian_positions_angstrom": [[6.423, 1.408, -14.522], [6.436, 5.363, -14.551], [0.487, 7.371, -14.52], [4.366, 7.38, -14.506], [4.438, 3.373, -14.474], [2.414, 5.401, -14.466], [0.418, 3.376, -14.456], [2.426, 1.32, -14.453], [6.452, 7.399, -13.183], [2.425, 3.391, -13.028], [6.431, 3.386, -12.992], [0.48, 1.253, -12.638], [4.391, 1.29, -12.591], [0.338, 5.468, -12.575], [4.415, 5.452, -12.634], [2.379, 7.301, -12.498], [4.08, 7.325, -10.682], [6.637, 2.023, -10.341], [1.636, 6.418, -10.194], [6.497, 6.071, -10.162], [1.393, 2.036, -10.086], [4.121, 1.599, -9.197], [1.982, 4.132, -8.755], [6.028, 3.963, -8.686], [6.129, -0.05, -8.457], [1.908, 0.071, -8.374], [0.01, 4.033, -7.213], [3.988, 3.996, -7.239], [4.033, 7.864, -6.983], [7.993, 0.077, -6.899], [4.01, 5.884, -5.656], [4.009, 1.981, -5.712], [8.018, 5.992, -5.665], [8.02, 2.121, -5.631], [6.015, 2.005, -4.253], [6.015, 6.015, -4.253], [2.005, 2.005, -4.253], [2.005, 6.015, -4.253], [6.015, 4.01, -2.835], [6.015, 0.0, -2.835], [2.005, 4.01, -2.835], [2.005, 0.0, -2.835], [0.0, 0.0, -1.418], [0.0, 4.01, -1.418], [4.01, 0.0, -1.418], [4.01, 4.01, -1.418], [0.0, 2.005, 0.0], [0.0, 6.015, 0.0], [4.01, 2.005, 0.0], [4.01, 6.015, 0.0], [2.005, 6.015, 1.418], [2.005, 2.005, 1.418], [6.015, 6.015, 1.418], [6.015, 2.005, 1.418], [2.005, 0.0, 2.835], [2.005, 4.01, 2.835], [6.015, 0.0, 2.835], [6.015, 4.01, 2.835], [4.01, 4.01, 4.253], [4.01, 0.0, 4.253], [8.019, 4.01, 4.253], [8.019, 0.0, 4.253], [4.008, 6.027, 5.721], [4.007, 2.001, 5.595], [8.019, 6.008, 5.703], [8.018, 2.014, 5.664], [5.966, 1.975, 7.017], [2.049, 1.975, 7.019], [6.036, 6.086, 7.161], [1.982, 6.086, 7.163], [5.918, 0.106, 8.602], [2.096, 0.106, 8.605], [5.925, 3.928, 8.556], [2.093, 3.928, 8.56], [4.01, 2.572, 9.706], [4.013, 5.689, 9.871], [8.015, 0.58, 9.857], [-0.002, 3.425, 9.897], [4.007, 0.14, 10.164], [8.007, 5.966, 10.313], [1.907, 2.466, 12.085], [6.102, 2.465, 12.091], [1.986, 6.429, 12.121], [6.023, 6.43, 12.125], [-0.004, 4.432, 12.189], [4.006, 4.413, 12.511], [4.004, 0.406, 12.584], [-0.005, 0.43, 12.633], [4.004, 2.421, 13.994], [1.988, 4.414, 14.0], [6.023, 4.412, 13.999], [-0.004, 2.456, 14.017], [2.011, 0.424, 14.028], [5.998, 0.425, 14.032], [-0.003, 6.403, 14.033], [4.005, 6.422, 14.034], [6.025, 6.414, 15.959], [6.014, 2.441, 15.962], [1.986, 6.412, 15.958], [1.996, 2.44, 15.964], [-0.004, 0.422, 15.931], [-0.005, 4.419, 15.94], [4.007, 0.422, 15.934], [4.006, 4.417, 15.925], [-0.002, 6.435, 17.839], [-0.002, 2.428, 17.846], [4.003, 6.45, 17.806], [4.004, 2.412, 17.803], [6.007, 0.423, 17.818], [6.01, 4.429, 17.837], [1.999, 0.42, 17.818], [1.993, 4.431, 17.845], [5.991, 6.447, 19.695], [5.981, 2.418, 19.694], [2.024, 6.458, 19.701], [2.03, 2.407, 19.693], [-0.003, 0.417, 19.714], [-0.009, 4.438, 19.718], [4.01, 0.426, 19.768], [4.006, 4.442, 19.697]]}}, {"contact_face": "(111)", "contact_strains_percent": [2.9, -1.0], "area_angstrom2": 80.4, "formula": "As44Ga40Rh48Sc20", "electron_barrier_eV": 0.57, "hole_barrier_eV": 0.66, "interface_energy_J_per_m2": -0.05, "rough_electron_barriers_at_the_semiconductors_upper_and_lower_faces_from_the_field_in_its_middle_eV": [0.63, 0.51], "k_mesh": [6, 2, 1], "largest_force_eV_per_angstrom": 0.087, "relaxation_settled": true, "thickest_mixed_layer_angstrom": 2.6, "contact_atoms": 68, "contact_atoms_over_3.6_angstrom_from_the_semiconductors": 25, "structure_from_the_learned_potential": {"lattice_angstrom": [[4.01, 4.01, 0.0], [-12.029, 8.019, 0.0], [-2.466, 0.963, 36.162]], "species": ["Rh", "Sc", "Rh", "Sc", "Rh", "Rh", "Rh", "Rh", "Rh", "Rh", "Rh", "Sc", "As", "As", "As", "Sc", "Rh", "Sc", "Sc", "Rh", "Rh", "Rh", "Rh", "Rh", "As", "Rh", "As", "Sc", "Ga", "Ga", "Ga", "Ga", "Ga", "As", "As", "As", "As", "As", "Ga", "Ga", "Ga", "Ga", "Ga", "As", "As", "As", "As", "As", "Ga", "Ga", "Ga", "Ga", "Ga", "As", "As", "As", "As", "As", "Ga", "Ga", "Ga", "Ga", "Ga", "As", "As", "As", "As", "As", "Ga", "Ga", "Ga", "Ga", "Ga", "As", "As", "As", "As", "As", "Ga", "Ga", "Ga", "Ga", "Ga", "As", "As", "As", "As", "As", "Ga", "Ga", "Ga", "Ga", "Ga", "As", "As", "As", "As", "As", "Ga", "Ga", "Ga", "Ga", "Ga", "Sc", "Rh", "Sc", "Rh", "Rh", "Rh", "Rh", "Sc", "Sc", "As", "As", "As", "As", "Rh", "Rh", "Rh", "Rh", "Rh", "Rh", "Rh", "Rh", "Sc", "Rh", "Sc", "Sc", "Rh", "Rh", "Rh", "Sc", "Sc", "Sc", "Rh", "Rh", "Rh", "Rh", "Rh", "Rh", "Rh", "Rh", "Rh", "Sc", "Sc", "Sc", "Rh", "Rh", "Rh", "Rh", "Rh", "Rh"], "cartesian_positions_angstrom": [[-1.983, 7.206, -14.99], [0.571, 6.315, -14.937], [-7.305, 8.496, -14.954], [-10.132, 9.12, -14.968], [-9.346, 6.47, -14.951], [-8.084, 11.134, -14.875], [-4.027, 5.121, -14.863], [-1.397, 4.402, -14.811], [-6.701, 5.866, -14.819], [1.234, 3.675, -14.803], [-0.706, 1.769, -14.766], [-4.622, 7.828, -14.757], [-8.672, 7.868, -13.004], [-3.04, 4.025, -12.901], [2.143, 4.78, -12.835], [-6.772, 10.043, -12.832], [-2.126, 6.12, -12.68], [-5.663, 4.771, -12.712], [-0.318, 3.391, -12.543], [-9.507, 10.413, -12.495], [-6.201, 7.489, -12.443], [0.434, 0.607, -12.249], [-8.169, 5.64, -11.851], [0.438, 6.083, -11.747], [-3.972, 7.237, -11.652], [-3.953, 5.001, -10.67], [-8.039, 10.92, -10.547], [-8.105, 8.204, -10.388], [1.413, 1.974, -10.238], [-1.496, 5.949, -10.195], [-6.258, 6.003, -10.157], [-5.739, 9.834, -9.986], [-2.393, 1.926, -9.714], [-5.829, 3.959, -8.716], [-1.943, 4.028, -8.561], [-10.03, 8.032, -8.522], [1.872, 3.858, -8.505], [-6.058, 7.912, -8.467], [-3.877, 7.994, -7.191], [-3.961, 4.056, -7.124], [3.923, 3.982, -7.118], [-0.032, 4.024, -7.009], [-8.049, 8.049, -7.017], [-0.016, 1.974, -5.678], [-8.019, 5.979, -5.714], [-8.015, 10.047, -5.65], [-0.001, 6.059, -5.669], [-3.991, 6.035, -5.7], [-6.015, 10.024, -4.253], [-2.005, 6.015, -4.253], [-6.015, 6.015, -4.253], [2.005, 2.005, -4.253], [-2.005, 2.005, -4.253], [-10.024, 8.019, -2.835], [-6.015, 4.01, -2.835], [-6.015, 8.019, -2.835], [2.005, 4.01, -2.835], [-2.005, 4.01, -2.835], [-4.01, 8.019, -1.418], [0.0, 4.01, -1.418], [-4.01, 4.01, -1.418], [-8.019, 8.019, -1.418], [0.0, 0.0, -1.418], [-8.019, 6.015, 0.0], [0.0, 6.015, 0.0], [-4.01, 6.015, 0.0], [-8.019, 10.024, 0.0], [0.0, 2.005, 0.0], [-2.005, 6.015, 1.418], [2.005, 2.005, 1.418], [-2.005, 2.005, 1.418], [-6.015, 6.015, 1.418], [-6.015, 10.024, 1.418], [-2.005, 8.019, 2.835], [2.005, 4.01, 2.835], [-2.005, 4.01, 2.835], [-6.015, 8.019, 2.835], [-10.024, 8.019, 2.835], [0.0, 4.01, 4.253], [-8.019, 8.019, 4.253], [0.0, 0.0, 4.253], [-4.01, 4.01, 4.253], [-4.01, 8.019, 4.253], [0.006, 5.995, 5.673], [-7.994, 10.024, 5.712], [0.007, 1.989, 5.656], [-4.036, 6.017, 5.65], [-8.039, 6.051, 5.708], [-1.986, 1.967, 7.075], [-2.034, 5.984, 7.039], [-10.035, 9.974, 7.075], [-6.014, 6.119, 7.096], [-6.003, 10.092, 7.198], [-5.979, 4.03, 8.37], [-2.049, 3.956, 8.543], [1.969, 3.926, 8.563], [-5.955, 8.085, 8.652], [-10.062, 8.097, 8.708], [-0.076, 5.094, 9.595], [-3.795, 8.236, 9.934], [-4.134, 3.61, 9.914], [-7.951, 8.357, 10.134], [-8.16, 11.516, 10.129], [-0.106, 2.447, 10.269], [-8.074, 10.009, 12.065], [-5.316, 6.452, 12.234], [-3.205, 8.416, 12.236], [-0.879, 0.788, 12.217], [-7.757, 7.223, 12.293], [-4.178, 4.041, 12.271], [-10.254, 8.063, 12.32], [0.203, 5.288, 12.342], [-1.781, 3.203, 12.414], [-2.529, 6.027, 12.427], [1.673, 2.825, 12.452], [-5.414, 9.407, 12.578], [-9.855, 9.482, 14.506], [-6.609, 6.075, 14.545], [-1.206, 4.82, 14.513], [-7.878, 11.491, 14.504], [1.47, 4.185, 14.52], [-3.194, 2.802, 14.557], [-3.881, 5.549, 14.556], [-4.636, 8.085, 14.597], [-7.277, 8.759, 14.601], [-9.278, 6.809, 14.612], [-1.812, 7.553, 14.633], [-0.474, 2.124, 14.645], [-2.079, 1.664, 16.799], [-8.76, 8.35, 16.813], [-3.408, 7.03, 16.818], [2.595, 3.007, 16.776], [-8.106, 5.677, 16.837], [-2.752, 4.35, 16.798], [0.609, 0.989, 16.786], [-6.105, 7.674, 16.833], [-0.732, 6.343, 16.797], [-0.067, 3.688, 16.787], [-6.777, 10.353, 16.778], [-5.4, 5.026, 16.826], [1.063, 2.544, 19.026], [-5.642, 9.243, 19.057], [-4.283, 3.852, 19.078], [-10.292, 7.893, 18.999], [-4.952, 6.546, 19.031], [0.374, 5.209, 19.06], [-8.261, 9.878, 19.028], [-2.924, 8.554, 19.034], [-1.629, 3.194, 19.012], [3.05, 4.519, 19.013], [-7.627, 7.233, 19.104], [-2.297, 5.834, 19.061]]}, "structure_relaxed_in_r2scan": {"lattice_angstrom": [[4.01, 4.01, 0.0], [-12.029, 8.019, 0.0], [-2.46, 0.963, 36.13]], "species": ["Rh", "Sc", "Rh", "Sc", "Rh", "Rh", "Rh", "Rh", "Rh", "Rh", "Rh", "Sc", "As", "As", "As", "Sc", "Rh", "Sc", "Sc", "Rh", "Rh", "Rh", "Rh", "Rh", "As", "Rh", "As", "Sc", "Ga", "Ga", "Ga", "Ga", "Ga", "As", "As", "As", "As", "As", "Ga", "Ga", "Ga", "Ga", "Ga", "As", "As", "As", "As", "As", "Ga", "Ga", "Ga", "Ga", "Ga", "As", "As", "As", "As", "As", "Ga", "Ga", "Ga", "Ga", "Ga", "As", "As", "As", "As", "As", "Ga", "Ga", "Ga", "Ga", "Ga", "As", "As", "As", "As", "As", "Ga", "Ga", "Ga", "Ga", "Ga", "As", "As", "As", "As", "As", "Ga", "Ga", "Ga", "Ga", "Ga", "As", "As", "As", "As", "As", "Ga", "Ga", "Ga", "Ga", "Ga", "Sc", "Rh", "Sc", "Rh", "Rh", "Rh", "Rh", "Sc", "Sc", "As", "As", "As", "As", "Rh", "Rh", "Rh", "Rh", "Rh", "Rh", "Rh", "Rh", "Sc", "Rh", "Sc", "Sc", "Rh", "Rh", "Rh", "Sc", "Sc", "Sc", "Rh", "Rh", "Rh", "Rh", "Rh", "Rh", "Rh", "Rh", "Rh", "Sc", "Sc", "Sc", "Rh", "Rh", "Rh", "Rh", "Rh", "Rh"], "cartesian_positions_angstrom": [[-1.981, 7.225, -14.973], [0.585, 6.31, -14.95], [-7.301, 8.5, -14.924], [-10.121, 9.112, -14.96], [-9.313, 6.468, -14.913], [-8.058, 11.127, -14.856], [-4.033, 5.088, -14.824], [-1.39, 4.409, -14.812], [-6.687, 5.873, -14.796], [1.253, 3.675, -14.798], [-0.694, 1.764, -14.756], [-4.612, 7.816, -14.719], [-8.667, 7.874, -12.963], [-3.01, 4.016, -12.886], [2.154, 4.788, -12.842], [-6.764, 10.056, -12.803], [-2.162, 6.128, -12.693], [-5.66, 4.743, -12.69], [-0.292, 3.396, -12.586], [-9.483, 10.417, -12.476], [-6.197, 7.485, -12.468], [0.434, 0.601, -12.255], [-8.161, 5.61, -11.826], [0.428, 6.09, -11.742], [-4.0, 7.212, -11.632], [-3.964, 4.944, -10.658], [-8.042, 10.933, -10.515], [-8.112, 8.226, -10.385], [1.362, 1.982, -10.264], [-1.505, 5.966, -10.193], [-6.259, 6.01, -10.158], [-5.719, 9.844, -9.962], [-2.415, 1.912, -9.706], [-5.864, 3.954, -8.695], [-1.971, 4.035, -8.559], [-10.034, 8.06, -8.521], [1.892, 3.856, -8.485], [-6.063, 7.901, -8.463], [-3.889, 7.997, -7.182], [-3.978, 4.042, -7.124], [3.927, 3.998, -7.11], [-0.045, 4.032, -7.024], [-8.053, 8.048, -7.014], [-0.013, 1.989, -5.669], [-8.023, 5.983, -5.701], [-8.011, 10.051, -5.648], [-0.004, 6.056, -5.658], [-3.996, 6.03, -5.692], [-6.015, 10.024, -4.253], [-2.005, 6.015, -4.253], [-6.015, 6.015, -4.253], [2.005, 2.005, -4.253], [-2.005, 2.005, -4.253], [-10.024, 8.019, -2.835], [-6.015, 4.01, -2.835], [-6.015, 8.019, -2.835], [2.005, 4.01, -2.835], [-2.005, 4.01, -2.835], [-4.01, 8.019, -1.418], [0.0, 4.01, -1.418], [-4.01, 4.01, -1.418], [-8.019, 8.019, -1.418], [0.0, 0.0, -1.418], [-8.019, 6.015, 0.0], [0.0, 6.015, 0.0], [-4.01, 6.015, 0.0], [-8.019, 10.024, 0.0], [0.0, 2.005, 0.0], [-2.005, 6.015, 1.418], [2.005, 2.005, 1.418], [-2.005, 2.005, 1.418], [-6.015, 6.015, 1.418], [-6.015, 10.024, 1.418], [-2.005, 8.019, 2.835], [2.005, 4.01, 2.835], [-2.005, 4.01, 2.835], [-6.015, 8.019, 2.835], [-10.024, 8.019, 2.835], [0.0, 4.01, 4.253], [-8.019, 8.019, 4.253], [0.0, 0.0, 4.253], [-4.01, 4.01, 4.253], [-4.01, 8.019, 4.253], [0.01, 5.997, 5.664], [-7.988, 10.021, 5.703], [0.016, 1.993, 5.647], [-4.028, 6.018, 5.648], [-8.029, 6.044, 5.689], [-1.973, 1.964, 7.067], [-2.025, 5.984, 7.042], [-10.027, 9.97, 7.08], [-6.011, 6.115, 7.092], [-5.989, 10.079, 7.185], [-5.986, 4.03, 8.363], [-2.026, 3.954, 8.524], [1.99, 3.94, 8.542], [-5.964, 8.079, 8.641], [-10.042, 8.08, 8.681], [-0.037, 5.107, 9.605], [-3.802, 8.273, 9.944], [-4.106, 3.634, 9.896], [-7.963, 8.443, 10.11], [-8.129, 11.502, 10.104], [-0.16, 2.478, 10.286], [-8.076, 10.021, 12.092], [-5.335, 6.483, 12.256], [-3.2, 8.442, 12.242], [-0.903, 0.726, 12.213], [-7.787, 7.222, 12.232], [-4.191, 4.077, 12.252], [-10.286, 8.051, 12.317], [0.126, 5.233, 12.389], [-1.825, 3.104, 12.418], [-2.559, 6.054, 12.426], [1.653, 2.798, 12.444], [-5.41, 9.407, 12.616], [-9.857, 9.492, 14.484], [-6.622, 6.085, 14.521], [-1.252, 4.828, 14.522], [-7.886, 11.492, 14.499], [1.462, 4.171, 14.515], [-3.203, 2.79, 14.539], [-3.888, 5.57, 14.555], [-4.634, 8.092, 14.608], [-7.287, 8.744, 14.59], [-9.29, 6.829, 14.617], [-1.816, 7.578, 14.623], [-0.489, 2.112, 14.652], [-2.088, 1.665, 16.79], [-8.747, 8.366, 16.819], [-3.388, 7.024, 16.815], [2.589, 3.013, 16.758], [-8.094, 5.683, 16.817], [-2.763, 4.339, 16.787], [0.612, 0.994, 16.78], [-6.092, 7.687, 16.836], [-0.735, 6.34, 16.788], [-0.08, 3.688, 16.789], [-6.782, 10.358, 16.768], [-5.404, 5.031, 16.807], [1.069, 2.541, 19.009], [-5.642, 9.232, 19.038], [-4.292, 3.84, 19.042], [-10.279, 7.896, 18.991], [-4.941, 6.539, 19.024], [0.387, 5.199, 19.055], [-8.259, 9.895, 19.025], [-2.934, 8.564, 19.018], [-1.629, 3.19, 19.011], [3.064, 4.522, 18.992], [-7.614, 7.251, 19.094], [-2.294, 5.827, 19.039]]}}, {"contact_face": "(100)", "contact_strains_percent": [2.9, 2.9], "area_angstrom2": 80.4, "formula": "As45Ga40Rh50Sc19", "electron_barrier_eV": 0.54, "hole_barrier_eV": 0.69, "interface_energy_J_per_m2": -0.01, "rough_electron_barriers_at_the_semiconductors_upper_and_lower_faces_from_the_field_in_its_middle_eV": [0.47, 0.61], "k_mesh": [4, 4, 1], "largest_force_eV_per_angstrom": 0.098, "relaxation_settled": true, "thickest_mixed_layer_angstrom": 2.8, "contact_atoms": 69, "contact_atoms_over_3.6_angstrom_from_the_semiconductors": 28, "structure_from_the_learned_potential": {"lattice_angstrom": [[4.01, 8.019, 0.0], [-8.019, 4.01, 0.0], [-5.546, -1.476, 36.202]], "species": ["Sc", "Sc", "Sc", "Sc", "Sc", "Rh", "Rh", "Rh", "Rh", "Rh", "As", "As", "As", "Rh", "Rh", "As", "Rh", "Rh", "Rh", "Rh", "Rh", "Rh", "As", "Ga", "Sc", "Sc", "Ga", "Ga", "Ga", "Ga", "As", "As", "As", "As", "As", "Ga", "Ga", "Ga", "Ga", "Ga", "As", "As", "As", "As", "As", "Ga", "Ga", "Ga", "Ga", "Ga", "As", "As", "As", "As", "As", "Ga", "Ga", "Ga", "Ga", "Ga", "As", "As", "As", "As", "As", "Ga", "Ga", "Ga", "Ga", "Ga", "As", "As", "As", "As", "As", "Ga", "Ga", "Ga", "Ga", "Ga", "As", "As", "As", "As", "As", "Ga", "Ga", "Ga", "Ga", "Ga", "As", "As", "As", "As", "As", "Sc", "Ga", "Ga", "Ga", "Ga", "Sc", "As", "Rh", "Rh", "Rh", "Ga", "As", "Rh", "As", "Rh", "Rh", "Rh", "As", "As", "Rh", "Sc", "Sc", "Sc", "Sc", "Rh", "Rh", "Sc", "Rh", "Rh", "Rh", "Rh", "Rh", "Rh", "Rh", "Rh", "Rh", "Rh", "Rh", "Rh", "Sc", "Sc", "Sc", "Sc", "Sc", "Rh", "Rh", "Rh", "Rh", "Rh", "Rh", "Rh", "Rh", "Rh", "Rh", "Rh", "Rh", "Rh", "Rh", "Rh"], "cartesian_positions_angstrom": [[2.237, 8.317, -14.602], [-6.755, 6.417, -14.56], [-1.13, 5.67, -14.554], [-3.762, 9.04, -14.532], [-4.544, 3.191, -14.503], [-0.718, 8.454, -14.45], [1.547, 5.324, -14.444], [-1.533, 2.986, -14.412], [-7.22, 3.689, -14.383], [-3.917, 6.068, -14.302], [-2.349, 7.561, -12.791], [0.813, 7.168, -12.784], [-2.756, 4.145, -12.661], [-5.414, 7.658, -12.489], [-5.726, 4.862, -12.448], [0.202, 3.823, -12.393], [3.092, 6.41, -12.38], [-2.066, 9.977, -12.353], [-3.186, 1.734, -12.305], [-0.4, 1.429, -12.27], [-0.806, 5.964, -11.547], [-3.607, 6.019, -11.436], [-3.341, 11.632, -11.11], [-0.704, 8.442, -10.799], [-3.839, 8.682, -10.542], [-4.473, 3.434, -10.54], [1.467, 5.977, -10.351], [-1.806, 1.742, -10.239], [-5.679, 6.123, -10.131], [-2.203, 5.944, -9.474], [1.964, 4.074, -8.675], [1.977, 7.894, -8.642], [-2.023, 3.743, -8.508], [-6.019, 4.1, -8.492], [-1.962, 8.149, -8.454], [3.964, 7.997, -7.161], [0.002, 3.968, -7.106], [0.083, 8.047, -7.083], [-4.078, 8.078, -7.086], [-4.028, 3.978, -7.048], [-4.009, 1.99, -5.632], [-4.0, 6.031, -5.696], [-4.021, 10.058, -5.666], [0.002, 1.968, -5.692], [0.0, 6.004, -5.703], [2.005, 6.015, -4.253], [-2.005, 2.005, -4.253], [-2.005, 6.015, -4.253], [-2.005, 10.024, -4.253], [-6.015, 6.015, -4.253], [2.005, 8.019, -2.835], [-2.005, 4.01, -2.835], [-2.005, 8.019, -2.835], [-6.015, 4.01, -2.835], [2.005, 4.01, -2.835], [-4.01, 8.019, -1.418], [4.01, 8.019, -1.418], [0.0, 4.01, -1.418], [0.0, 8.019, -1.418], [-4.01, 4.01, -1.418], [-4.01, 10.024, 0.0], [0.0, 2.005, 0.0], [0.0, 6.015, 0.0], [-4.01, 2.005, 0.0], [-4.01, 6.015, 0.0], [-2.005, 6.015, 1.418], [-2.005, 10.024, 1.418], [-6.015, 6.015, 1.418], [2.005, 6.015, 1.418], [-2.005, 2.005, 1.418], [-2.005, 8.019, 2.835], [-6.015, 4.01, 2.835], [2.005, 4.01, 2.835], [2.005, 8.019, 2.835], [-2.005, 4.01, 2.835], [0.0, 4.01, 4.253], [0.0, 8.019, 4.253], [-4.01, 4.01, 4.253], [-4.01, 8.019, 4.253], [0.0, 0.0, 4.253], [0.019, 6.009, 5.712], [-4.065, 2.014, 5.704], [-4.023, 6.017, 5.654], [-3.98, 10.009, 5.705], [-0.0, 2.01, 5.648], [-2.015, 2.012, 7.029], [-2.042, 6.083, 7.07], [-6.032, 6.064, 7.056], [2.058, 5.892, 7.121], [-2.022, 9.996, 7.223], [2.046, 8.045, 8.453], [-6.057, 4.093, 8.56], [-1.955, 4.064, 8.544], [-5.881, 7.89, 8.647], [-2.053, 7.994, 8.701], [-0.083, 6.075, 9.558], [-4.059, 3.23, 9.816], [0.234, 8.878, 9.945], [0.132, 3.24, 10.023], [-0.067, 0.438, 10.037], [-3.727, 6.28, 10.184], [2.184, 6.017, 10.915], [-2.109, 3.979, 11.117], [-5.702, 4.512, 11.156], [-1.779, 8.132, 11.219], [-3.992, 8.676, 11.995], [-5.72, 6.725, 12.106], [-0.077, 1.905, 12.063], [-1.411, 6.003, 12.159], [0.792, 7.566, 12.121], [0.615, 4.642, 12.139], [-4.252, 11.233, 12.185], [-1.828, 10.427, 12.288], [-2.523, 1.881, 12.382], [-3.954, 3.522, 13.774], [2.126, 5.892, 14.163], [-3.516, 6.575, 14.145], [-6.695, 4.379, 14.151], [-1.099, 3.515, 14.188], [-3.119, 9.458, 14.2], [2.527, 8.662, 14.216], [-0.389, 8.921, 14.261], [-6.336, 7.083, 14.336], [-0.68, 6.225, 14.365], [-2.731, 2.249, 16.006], [-5.082, 5.399, 16.018], [0.508, 4.644, 16.128], [-1.967, 7.824, 16.078], [-4.276, 11.064, 16.05], [0.065, 1.836, 16.071], [-2.377, 5.0, 16.03], [-4.704, 8.241, 16.052], [0.966, 7.442, 16.093], [-1.484, 10.69, 16.029], [-1.144, 3.409, 17.957], [-3.545, 6.645, 17.935], [2.134, 5.844, 17.967], [-0.272, 9.066, 17.92], [-6.725, 4.25, 17.964], [2.523, 8.657, 17.971], [-3.926, 3.82, 17.956], [-6.334, 7.027, 17.961], [-0.717, 6.226, 17.939], [-3.091, 9.485, 17.943], [-2.716, 2.202, 19.865], [-5.096, 5.461, 19.84], [0.461, 4.611, 19.826], [-1.866, 7.878, 19.765], [-4.334, 11.055, 19.879], [0.078, 1.835, 19.884], [-2.344, 5.057, 19.801], [-4.71, 8.273, 19.833], [0.913, 7.412, 19.837], [-1.499, 10.639, 19.831]]}, "structure_relaxed_in_r2scan": {"lattice_angstrom": [[4.01, 8.019, 0.0], [-8.019, 4.01, 0.0], [-5.504, -1.483, 36.174]], "species": ["Sc", "Sc", "Sc", "Sc", "Sc", "Rh", "Rh", "Rh", "Rh", "Rh", "As", "As", "As", "Rh", "Rh", "As", "Rh", "Rh", "Rh", "Rh", "Rh", "Rh", "As", "Ga", "Sc", "Sc", "Ga", "Ga", "Ga", "Ga", "As", "As", "As", "As", "As", "Ga", "Ga", "Ga", "Ga", "Ga", "As", "As", "As", "As", "As", "Ga", "Ga", "Ga", "Ga", "Ga", "As", "As", "As", "As", "As", "Ga", "Ga", "Ga", "Ga", "Ga", "As", "As", "As", "As", "As", "Ga", "Ga", "Ga", "Ga", "Ga", "As", "As", "As", "As", "As", "Ga", "Ga", "Ga", "Ga", "Ga", "As", "As", "As", "As", "As", "Ga", "Ga", "Ga", "Ga", "Ga", "As", "As", "As", "As", "As", "Sc", "Ga", "Ga", "Ga", "Ga", "Sc", "As", "Rh", "Rh", "Rh", "Ga", "As", "Rh", "As", "Rh", "Rh", "Rh", "As", "As", "Rh", "Sc", "Sc", "Sc", "Sc", "Rh", "Rh", "Sc", "Rh", "Rh", "Rh", "Rh", "Rh", "Rh", "Rh", "Rh", "Rh", "Rh", "Rh", "Rh", "Sc", "Sc", "Sc", "Sc", "Sc", "Rh", "Rh", "Rh", "Rh", "Rh", "Rh", "Rh", "Rh", "Rh", "Rh", "Rh", "Rh", "Rh", "Rh", "Rh"], "cartesian_positions_angstrom": [[2.219, 8.29, -14.618], [-6.801, 6.424, -14.542], [-1.163, 5.669, -14.573], [-3.813, 9.048, -14.529], [-4.58, 3.222, -14.493], [-0.745, 8.485, -14.447], [1.52, 5.325, -14.4], [-1.583, 2.939, -14.438], [-7.249, 3.695, -14.366], [-3.983, 6.07, -14.291], [-2.384, 7.566, -12.811], [0.788, 7.186, -12.779], [-2.729, 4.149, -12.676], [-5.408, 7.692, -12.442], [-5.78, 4.875, -12.438], [0.221, 3.804, -12.336], [3.074, 6.471, -12.381], [-2.126, 10.009, -12.387], [-3.218, 1.74, -12.331], [-0.449, 1.428, -12.316], [-0.82, 5.947, -11.58], [-3.619, 5.997, -11.463], [-3.384, 11.68, -11.081], [-0.742, 8.465, -10.836], [-3.821, 8.699, -10.568], [-4.503, 3.435, -10.606], [1.479, 5.952, -10.378], [-1.854, 1.75, -10.249], [-5.56, 6.105, -10.008], [-2.199, 5.9, -9.501], [1.98, 4.083, -8.642], [1.994, 7.88, -8.644], [-2.014, 3.724, -8.485], [-5.948, 4.078, -8.454], [-1.965, 8.082, -8.446], [3.984, 8.011, -7.176], [0.006, 3.965, -7.094], [0.1, 8.035, -7.093], [-4.06, 8.088, -7.075], [-4.0, 3.987, -7.009], [-4.006, 1.98, -5.627], [-3.992, 6.046, -5.672], [-4.013, 10.07, -5.666], [0.005, 1.968, -5.682], [0.003, 6.003, -5.695], [2.005, 6.015, -4.253], [-2.005, 2.005, -4.253], [-2.005, 6.015, -4.253], [-2.005, 10.024, -4.253], [-6.015, 6.015, -4.253], [2.005, 8.019, -2.835], [-2.005, 4.01, -2.835], [-2.005, 8.019, -2.835], [-6.015, 4.01, -2.835], [2.005, 4.01, -2.835], [-4.01, 8.019, -1.418], [4.01, 8.019, -1.418], [0.0, 4.01, -1.418], [0.0, 8.019, -1.418], [-4.01, 4.01, -1.418], [-4.01, 10.024, 0.0], [0.0, 2.005, 0.0], [0.0, 6.015, 0.0], [-4.01, 2.005, 0.0], [-4.01, 6.015, 0.0], [-2.005, 6.015, 1.418], [-2.005, 10.024, 1.418], [-6.015, 6.015, 1.418], [2.005, 6.015, 1.418], [-2.005, 2.005, 1.418], [-2.005, 8.019, 2.835], [-6.015, 4.01, 2.835], [2.005, 4.01, 2.835], [2.005, 8.019, 2.835], [-2.005, 4.01, 2.835], [0.0, 4.01, 4.253], [0.0, 8.019, 4.253], [-4.01, 4.01, 4.253], [-4.01, 8.019, 4.253], [0.0, 0.0, 4.253], [0.014, 6.015, 5.687], [-4.065, 2.011, 5.693], [-4.007, 6.026, 5.644], [-3.984, 10.01, 5.694], [-0.007, 2.009, 5.636], [-2.019, 2.011, 7.031], [-2.023, 6.097, 7.078], [-6.022, 6.066, 7.03], [2.044, 5.896, 7.108], [-2.028, 9.994, 7.217], [1.998, 8.034, 8.457], [-6.089, 4.093, 8.502], [-1.951, 4.089, 8.502], [-5.872, 7.895, 8.627], [-2.093, 8.002, 8.717], [-0.075, 6.112, 9.606], [-4.072, 3.291, 9.768], [0.207, 8.926, 9.999], [0.136, 3.265, 10.017], [-0.093, 0.401, 10.018], [-3.759, 6.321, 10.165], [2.2, 6.014, 10.915], [-2.093, 3.948, 11.084], [-5.76, 4.481, 11.138], [-1.791, 8.105, 11.28], [-4.033, 8.634, 12.063], [-5.71, 6.66, 12.141], [-0.098, 1.925, 12.042], [-1.435, 5.949, 12.172], [0.811, 7.544, 12.149], [0.622, 4.641, 12.152], [-4.211, 11.21, 12.175], [-1.815, 10.42, 12.327], [-2.531, 1.868, 12.393], [-3.949, 3.539, 13.77], [2.133, 5.899, 14.186], [-3.508, 6.59, 14.179], [-6.696, 4.385, 14.154], [-1.118, 3.5, 14.207], [-3.116, 9.461, 14.212], [2.547, 8.639, 14.195], [-0.366, 8.927, 14.279], [-6.367, 7.088, 14.335], [-0.655, 6.222, 14.35], [-2.727, 2.24, 15.999], [-5.06, 5.373, 15.98], [0.5, 4.635, 16.125], [-1.946, 7.832, 16.06], [-4.259, 11.066, 16.05], [0.078, 1.831, 16.078], [-2.374, 4.996, 16.008], [-4.704, 8.225, 16.037], [0.96, 7.452, 16.091], [-1.458, 10.68, 16.013], [-1.145, 3.393, 17.955], [-3.546, 6.648, 17.933], [2.133, 5.841, 17.962], [-0.268, 9.068, 17.918], [-6.707, 4.248, 17.966], [2.538, 8.649, 17.967], [-3.922, 3.822, 17.946], [-6.329, 7.044, 17.978], [-0.71, 6.221, 17.947], [-3.109, 9.476, 17.939], [-2.716, 2.19, 19.872], [-5.099, 5.451, 19.84], [0.463, 4.604, 19.825], [-1.86, 7.88, 19.756], [-4.336, 11.058, 19.872], [0.086, 1.826, 19.892], [-2.34, 5.049, 19.78], [-4.701, 8.277, 19.845], [0.92, 7.424, 19.838], [-1.493, 10.639, 19.837]]}}], "notes_on_the_results": {"notes": ["in cells 1, 2 and 3 the two interfaces together are rich in the semiconductor's anions, as the search could choose among a face's endings and add atoms; a real contact with fewer to draw on could have another barrier", "in all of its cells the two crystals have mixed, so the interface isn't abrupt: the barrier there is that of the mixed layer found, and not of the contact's own crystal and face, and the interface energy includes the heat of that reaction, as far as this thin cell and short search let it go", "the search could add or remove atoms at the chemical potentials given, as if from a reservoir, and the interface energy includes what that gained; had the two crystals been their only source, with pure elements left over, the same cells would give 0.70 J/m², or less if those elements reacted in turn", "the calculated gap is 0.2 to 0.4 eV narrower than the measured one"]}, "run_times": ["structure search with the learned potential PET-MAD, 4 runs (120 to 154 atoms): 814 to 1,148 s each on 16 vCPUs (AMD EPYC).", "r²SCAN relaxation in our DFT code, 3 runs (120 to 154 atoms): 212 to 257 s each on 16 vCPUs (AMD EPYC, Intel Xeon).", "r²SCAN single point in our DFT code (120 atoms): 723 s on 16 vCPUs (AMD EPYC).", "r²SCAN single point in our DFT code, 2 runs (152 to 154 atoms): 213 to 228 s each on 60 vCPUs (Intel Xeon)."]}